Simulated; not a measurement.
{"formula": "Sc3As2S", "space_group": "Immm", "property": "shifts of the vibrations at Γ with pressure", "method": {"name": "harmonic modes at Γ, from force constants by perturbation theory in r²SCAN, in cells with 2% less and more volume, with the shape and atoms relaxed", "program": "The DFT code, with our own scripts for the modes and their slopes", "known_error": "In our only test on a metal, Sb, the slope was nearly twice the measured one, while in 14 insulators without moments, half of 62 measured slopes, all under 10 cm⁻¹ per GPa, were met within 0.4."}, "notes": ["A Grüneisen parameter is −d ln ν/d ln V, and a slope is that times the frequency over the bulk modulus, both at zero pressure and 0 K.", "In our tests, two codes' Grüneisen parameters differed by up to 0.15 for lines above 170 cm⁻¹, and mostly by up to 0.4 for those from 90 to 150, and none under 90 was compared. For a line near 90 cm⁻¹ that pressure softens fast, they were −5.9 and −4.4.", "In our tests on 20 non-magnetic metals in r²SCAN, 1.5 times the k-points along each axis changed the highest line's Grüneisen parameter by 3% or less in 18, and by 10 and 14% in the other two.", "The k-points can move a metal's low modes far: in our tests a denser mesh raised one by half in one metal, and made a large imaginary one real in another."], "caution": "Some of these results are doubtful; see the notes after them.", "structure": {"cell": {"a": 3.814, "b": 5.396, "c": 11.424}, "sites": [["Sc", "2a", 0, 0, 0], ["Sc", "4i", 0, 0, 0.3339], ["As", "4j", 0.5, 0, 0.1668], ["S", "2d", 0.5, 0, 0.5]], "relaxed_in": "r²SCAN", "starting_structure": "a calculated one from the Open Quantum Materials Database"}, "values": {"highest_mode_slope_cm-1_per_GPa": 6.5, "highest_mode_gruneisen_parameter": 2.24, "least_gruneisen_parameter_of_modes_from_50_cm-1": 0.0, "modes": [{"frequency_cm-1": 122, "symmetry": "B3g", "allowed_in": "Raman", "gruneisen_parameter": 0.0, "slope_cm-1_per_GPa": 0.1, "kinetic_energy_and_motion": "As 60%, Sc 40%"}, {"frequency_cm-1": 144, "symmetry": "B2u", "allowed_in": "infrared", "gruneisen_parameter": 0.9, "slope_cm-1_per_GPa": 1.4, "kinetic_energy_and_motion": "Sc 74%"}, {"frequency_cm-1": 154, "symmetry": "B2g", "allowed_in": "Raman", "gruneisen_parameter": 1.6, "slope_cm-1_per_GPa": 2.5, "kinetic_energy_and_motion": "Sc 50%, As 50%"}, {"frequency_cm-1": 179, "symmetry": "Ag", "allowed_in": "Raman", "gruneisen_parameter": 1.09, "slope_cm-1_per_GPa": 2.1, "kinetic_energy_and_motion": "As 65%, Sc 35%"}, {"frequency_cm-1": 182, "symmetry": "B3u", "allowed_in": "infrared", "gruneisen_parameter": 1.63, "slope_cm-1_per_GPa": 3.1, "kinetic_energy_and_motion": "Sc 84%"}, {"frequency_cm-1": 211, "symmetry": "B2g", "allowed_in": "Raman", "gruneisen_parameter": 1.92, "slope_cm-1_per_GPa": 4.3, "kinetic_energy_and_motion": "As 50%, Sc 50%; stretches Sc–As"}, {"frequency_cm-1": 216, "symmetry": "B1u", "allowed_in": "infrared", "gruneisen_parameter": 1.04, "slope_cm-1_per_GPa": 2.4, "kinetic_energy_and_motion": "Sc 62%, As 23%, S 15%"}, {"frequency_cm-1": 228, "symmetry": "B3u", "allowed_in": "infrared", "gruneisen_parameter": 2.3, "slope_cm-1_per_GPa": 5.5, "kinetic_energy_and_motion": "S 56%, As 25%, Sc 20%; stretches Sc–S and Sc–As"}, {"frequency_cm-1": 244, "symmetry": "Ag", "allowed_in": "Raman", "gruneisen_parameter": 1.72, "slope_cm-1_per_GPa": 4.4, "kinetic_energy_and_motion": "Sc 65%, As 35%; stretches Sc–As"}, {"frequency_cm-1": 248, "symmetry": "B2u", "allowed_in": "infrared", "gruneisen_parameter": 2.56, "slope_cm-1_per_GPa": 6.7, "kinetic_energy_and_motion": "S 75%, Sc 20%; stretches Sc–S"}, {"frequency_cm-1": 261, "symmetry": "B3g", "allowed_in": "Raman", "gruneisen_parameter": 2.07, "slope_cm-1_per_GPa": 5.7, "kinetic_energy_and_motion": "Sc 60%, As 40%; stretches Sc–As"}, {"frequency_cm-1": 266, "symmetry": "B1u", "allowed_in": "infrared", "gruneisen_parameter": 1.76, "slope_cm-1_per_GPa": 4.9, "kinetic_energy_and_motion": "Sc 63%, As 27%; stretches Sc–As"}, {"frequency_cm-1": 269, "symmetry": "B3u", "allowed_in": "infrared", "gruneisen_parameter": 2.11, "slope_cm-1_per_GPa": 6.0, "kinetic_energy_and_motion": "Sc 53%, S 27%, As 19%; stretches Sc–As and Sc–S"}, {"frequency_cm-1": 273, "symmetry": "B2u", "allowed_in": "infrared", "gruneisen_parameter": 1.82, "slope_cm-1_per_GPa": 5.2, "kinetic_energy_and_motion": "Sc 63%, As 34%; stretches Sc–As"}, {"frequency_cm-1": 277, "symmetry": "B1u", "allowed_in": "infrared", "gruneisen_parameter": 2.24, "slope_cm-1_per_GPa": 6.5, "kinetic_energy_and_motion": "S 64%, Sc 33%; stretches Sc–S"}], "bulk_modulus_GPa": 95, "percent_change_of_axes_for_1_percent_of_volume": {"a": 0.33, "b": 0.33, "c": 0.34}}, "ground_state": {"method": "r²SCAN", "program": "dft", "energy_above_hull_meV_per_atom": 0, "magnetic_order": "none"}, "notes_on_the_results": {"notes": ["If it's really a metal, free electrons largely hide the infrared lines.", "A separate calculation of its harmonic spectrum, by frozen waves, found no imaginary mode at its own wavevectors."]}, "run_times": {"this_property": ["r²SCAN relaxation in a fixed cell, 6 runs (6 atoms, 960 k-points): from 11 s (1 step) to 24 s (3 steps) on 16 vCPUs (Intel Xeon), summing to 1.7 min.", "r²SCAN DFPT Γ-point phonons with their ground state, 3 runs (6 atoms, 960 k-points): 8.2 to 10 min each on 16 vCPUs (Intel Xeon), summing to 27 min.", "Together these used 7.7 vCPU-hours."]}}